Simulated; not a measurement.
{"material": "Pnma NiSi(111) on Pmmn CuTe(001)", "family": "joints between two conductors", "design": {"substrate": "CuTe", "film": "NiSi", "fit": 1}, "method": "One abrupt interface between two stoichiometric slabs in vacuum, at 0 K, with the film strained to the substrate. Indices are on the axes of each space group's standard setting. Each crystal was relaxed beforehand in r²SCAN+rVV10 in VASP. The learned potential PET-MAD ranked its faces and endings, and with D3 chose the arrangement, and but for magnetic metals and some other magnets set the film's thinning and inner displacements and each slab's far face, which DFT holds as they are. r²SCAN+rVV10 in our DFT code (PAW, 480 eV, dipole correction) relaxed up to 6 Å on each side of the interface, and the same atoms of each slab alone, for up to three pairs of endings. The values are those of the pair with the highest work of separation less the cost of its two cuts, which is the potential's less what the bare slabs gain in DFT.", "check_against_measurements": {"summary": "The works were compared with published values for 30 pairs. The 6 pairs of solid elements, whose values rest on estimated surface energies, were 0.27 J/m² off (root mean square), but the 24 of a metal on a carbide, nitride or boride, mostly measured as liquid drops and then raised by 28% (the median by which the solid metals' calculated surface energies exceed their liquids' measured surface tensions), were 1.3 J/m² too high on average, and their differences hardly beat predicting none (1.15 against 1.26 J/m²). The work functions of 41 faces, nearly all of elements, were 0.31 eV off, and 0.11 eV too low on average. Works between other compounds, and the distance, are unchecked. About a fifth of the library was added after this comparison: most of its magnets, ordered alloys and semimetals, every crystal of over 24 atoms, and those with Pr, Nd or a noble gas.", "properties": {"work of separation": {"bar": "missed, with an error in a change of 1.18 J/m², against a bar of 0.45 and 1.44 for predicting no change", "least_change_taken_as_resolved": "1.45 J/m²"}, "contact potential": {"bar": "missed, with an error in a change of 0.41 eV, against a bar of 0.30 and 0.82 for predicting no change", "least_change_taken_as_resolved": "0.45 eV"}}}, "warnings": ["Nothing tests how far the two crystals would react in time, or whether this interface could be grown. Other faces, endings or oxygen contents can give very different values."], "substrate": {"formula": "CuTe", "space_group": "Pmmn", "lattice_lengths_A": [3.195, 3.984, 7.101], "face": "(001)", "cells_in_the_ending": 1, "outer_planes_before_relaxing": "Te, Cu at 1.7 Å, Cu at 2.2 Å", "on_the_relaxed_bare_face": "each element's outermost atom lies at a depth of 0.0 Å for Te and 1.6 Å for Cu", "bare_work_function_eV": 4.69}, "film": {"formula": "NiSi", "space_group": "Pnma", "lattice_lengths_A": [5.109, 3.329, 5.567], "face": "(111)", "cells_in_the_ending": 1, "outer_planes_before_relaxing": "Ni₂, NiSi at 1.1 Å, NiSi₂ at 1.4 Å, Si at 1.8 Å", "on_the_relaxed_bare_face": "each element's outermost atom lies at a depth of 0.0 Å for Ni and 0.7 Å for Si", "note": "The lattice lengths are the unstrained crystal's, and the bare levels the strained film's.", "bare_work_function_eV": 4.5}, "fit": "2 cells of NiSi(111) on 6 of CuTe(001), with [01-1] along [100], in 76.4 Å² and 128 atoms; the film is strained by +2.2% and −1.6% in the plane and +0.0% along its normal", "values": {"work_of_separation_J_per_m2": 1.2, "shortest_distance_across_A": 2.46, "contact_potential_eV": -0.18}, "standard_errors": {}, "definitions": {"work_of_separation_J_per_m2": "The energy to part the interface into two relaxed slabs, with the film still strained.", "shortest_distance_across_A": "The shortest distance between an atom of the substrate and one of the film.", "contact_potential_eV": "The film's work function less the substrate's, on the bare faces that join."}, "search": ["the learned potential PET-MAD, with D3's dispersion, relaxed 30 placings of 3 pairs of endings, and has a work of separation of 1.42 J/m² for this one", "CuTe ends, before relaxing and in one cell of its face, in Te, Cu at 1.7 Å, Cu at 2.2 Å", "NiSi ends, before relaxing and in one cell of its face, in Ni₂, NiSi at 1.1 Å, NiSi₂ at 1.4 Å, Si at 1.8 Å"], "other_endings": ["in the same DFT with NiSi ending in Ni, NiSi at 0.8 Å, NiSi₂ at 1.2 Å, Si at 1.5 Å (the cut goes through a plane of Ni₂, and leaves it partly filled, with Ni), which ranks 0.31 J/m² behind: contact potential +0.07 eV and work of separation 0.80 J/m², with a bare work function of 4.75 eV for NiSi and Ni–Te nearest across (its joined cell's furthest atom, of Ni, moved 0.53 Å)", "in the same DFT with NiSi ending in NiSi, NiSi₂ at 0.4 Å, Si at 0.8 Å, Ni₂ at 1.6 Å, which ranks 0.64 J/m² behind: contact potential +0.13 eV and work of separation 0.56 J/m², with a bare work function of 4.82 eV for NiSi and Ni–Te nearest across (its joined cell's furthest atom, of Ni, moved 0.47 Å)"], "bonding": "shortest distance across 2.46 Å (Ni–Te, the film's atom first); contacts within 1.17 times their covalent radii and 0.7 Å of both atoms' shortest: Ni–Te 11.8 per nm² at 2.46–3.01 Å, Si–Te 1.3 per nm² at 2.73 Å", "structure": {"cell_A": [[-6.39, 0.0, 0.0], [-3.195, -11.953, 0.0], [0.0, 0.0, 38.4]], "symbols": "Te Cu Cu Te Te Cu Cu Te Te Cu Cu Te Te Cu Cu Te Te Cu Cu Te Te Cu Cu Te Te Cu Cu Te Te Cu Cu Te Te Cu Cu Te Te Cu Cu Te Te Cu Cu Te Te Cu Cu Te Si Ni Si Si Ni Si Ni Ni Si Ni Si Si Ni Si Ni Ni Si Ni Si Si Ni Si Ni Ni Si Ni Si Si Ni Si Ni Ni Si Ni Si Si Ni Si Ni Ni Si Ni Si Si Ni Si Ni Ni Si Ni Si Si Ni Si Ni Ni Si Ni Si Si Ni Si Ni Ni Si Ni Si Si Ni Si Ni Ni Si Ni Si Si Ni Si Ni Ni", "substrate_atoms": 48, "positions_from_the_learned_potential_A": [[-4.79, -7.98, 7.31], [-4.79, -5.99, 8.97], [-6.38, -7.98, 9.49], [-6.39, -5.98, 11.15], [-4.8, -7.89, 14.18], [-4.74, -5.99, 15.93], [-6.43, -7.94, 16.36], [-6.42, -5.99, 18.13], [-4.79, -4.0, 7.31], [-4.79, -2.01, 8.97], [-6.38, -3.99, 9.49], [-6.39, -2.0, 11.15], [-4.78, -4.01, 14.27], [-4.61, -2.02, 15.89], [-6.39, -4.02, 16.36], [-6.33, -2.02, 18.03], [-7.99, -7.98, 7.31], [-7.99, -5.99, 8.97], [-3.19, -7.98, 9.49], [-3.2, -5.98, 11.15], [-7.97, -7.88, 14.16], [-1.64, -5.96, 15.91], [-3.16, -7.99, 16.24], [-3.21, -6.09, 18.14], [-1.6, -4.0, 7.31], [-1.6, -2.01, 8.97], [-3.19, -3.99, 9.49], [-3.2, -2.0, 11.15], [-1.58, -3.99, 14.24], [-1.73, -2.02, 15.87], [-3.17, -4.03, 16.47], [-3.11, -1.96, 18.13], [-1.6, -0.01, 7.31], [-4.79, -9.97, 8.97], [-3.19, -0.01, 9.49], [-6.39, -9.97, 11.15], [-1.57, -0.07, 14.2], [-4.96, -9.94, 15.67], [-6.39, -11.87, 16.4], [-6.37, -9.86, 18.13], [-4.79, -0.01, 7.31], [-7.99, -9.97, 8.97], [-6.38, -0.01, 9.49], [-3.2, -9.97, 11.15], [-4.77, -0.08, 14.19], [-7.85, -9.95, 15.65], [-6.35, -0.06, 16.26], [-3.22, -9.99, 17.76], [-2.99, -5.8, 31.09], [-7.45, -6.94, 30.9], [-6.35, -4.92, 30.94], [-1.23, -2.81, 30.92], [-4.92, -6.84, 30.66], [-4.64, -2.25, 30.55], [-4.39, -4.44, 29.83], [-1.81, -4.64, 29.47], [-7.97, -6.94, 28.74], [-1.24, -2.16, 28.6], [-4.74, -6.26, 28.43], [-6.26, -4.14, 28.41], [-5.03, -2.27, 28.2], [-3.11, -3.5, 28.05], [-2.82, -5.75, 27.27], [-6.62, -5.98, 27.04], [-1.53, -2.28, 26.33], [-6.01, -3.51, 26.11], [-3.12, -7.61, 25.98], [-4.7, -5.5, 25.9], [-3.41, -3.62, 25.76], [-1.49, -4.86, 25.54], [-7.6, -7.12, 24.83], [-4.99, -7.35, 24.55], [-6.34, -3.68, 23.85], [-4.41, -4.88, 23.62], [-3.14, -3.01, 23.51], [-3.07, -6.86, 23.39], [-1.8, -4.98, 23.29], [-6.26, -6.22, 23.04], [-1.23, -2.51, 22.37], [-5.06, -2.7, 22.17], [-4.68, -4.96, 21.31], [-2.77, -6.25, 21.16], [-1.54, -4.33, 20.98], [-3.15, -2.23, 21.04], [-6.57, -6.28, 20.8], [-4.65, -7.54, 20.58], [-6.02, -3.71, 20.0], [-3.36, -4.01, 19.68], [-7.78, -11.77, 31.09], [-2.66, -0.96, 30.9], [-4.76, -10.9, 30.94], [-6.02, -8.79, 30.92], [-6.52, -0.87, 30.66], [-3.04, -8.23, 30.55], [-2.8, -10.41, 29.83], [-6.6, -10.62, 29.47], [-3.18, -0.96, 28.74], [-6.03, -8.13, 28.6], [-6.33, -0.28, 28.43], [-4.67, -10.12, 28.41], [-3.43, -8.24, 28.2], [-7.9, -9.47, 28.05], [-7.61, -11.73, 27.27], [-1.83, -0.0, 27.04], [-6.33, -8.26, 26.33], [-4.41, -9.49, 26.11], [-4.72, -1.64, 25.98], [-3.1, -11.48, 25.9], [-8.2, -9.6, 25.76], [-6.29, -10.83, 25.54], [-2.8, -1.16, 24.86], [-6.59, -1.4, 24.59], [-4.68, -9.62, 23.84], [-9.15, -10.86, 23.61], [-7.88, -8.97, 23.47], [-4.66, -0.88, 23.49], [-6.56, -10.97, 23.31], [-1.45, -0.22, 23.17], [-5.94, -8.49, 22.34], [-3.37, -8.71, 22.07], [-3.21, -11.02, 21.33], [-4.47, -0.29, 21.28], [-6.41, -10.36, 21.04], [-7.83, -8.15, 21.0], [-1.92, -0.33, 21.0], [-6.34, -1.49, 20.69], [-4.52, -9.75, 19.97], [-8.27, -9.99, 19.83]], "relaxed_positions_A": [[-4.79, -7.98, 7.31], [-4.79, -5.99, 8.97], [-6.38, -7.98, 9.49], [-6.39, -5.98, 11.15], [-4.81, -7.89, 14.23], [-4.72, -5.99, 15.95], [-6.45, -7.94, 16.42], [-6.44, -6.0, 18.17], [-4.79, -4.0, 7.31], [-4.79, -2.01, 8.97], [-6.38, -3.99, 9.49], [-6.39, -2.0, 11.15], [-4.8, -4.04, 14.28], [-4.59, -2.04, 15.85], [-6.38, -4.03, 16.39], [-6.4, -2.04, 18.06], [-7.99, -7.98, 7.31], [-7.99, -5.99, 8.97], [-3.19, -7.98, 9.49], [-3.2, -5.98, 11.15], [-7.98, -7.87, 14.19], [-1.68, -5.96, 15.94], [-3.15, -8.01, 16.28], [-3.24, -6.1, 18.17], [-1.6, -4.0, 7.31], [-1.6, -2.01, 8.97], [-3.19, -3.99, 9.49], [-3.2, -2.0, 11.15], [-1.59, -4.01, 14.29], [-1.8, -2.03, 15.87], [-3.22, -4.03, 16.55], [-3.17, -1.94, 18.16], [-1.6, -0.01, 7.31], [-4.79, -9.97, 8.97], [-3.19, -0.01, 9.49], [-6.39, -9.97, 11.15], [-1.57, -0.06, 14.27], [-5.03, -9.93, 15.7], [-6.44, -11.88, 16.42], [-6.35, -9.87, 18.19], [-4.79, -0.01, 7.31], [-7.99, -9.97, 8.97], [-6.38, -0.01, 9.49], [-3.2, -9.97, 11.15], [-4.78, -0.08, 14.2], [-7.83, -9.94, 15.64], [-6.29, -0.11, 16.31], [-3.2, -10.02, 17.78], [-2.97, -5.77, 31.15], [-7.43, -6.92, 30.96], [-6.34, -4.9, 31.0], [-1.21, -2.79, 30.98], [-4.9, -6.82, 30.72], [-4.62, -2.23, 30.61], [-4.37, -4.41, 29.89], [-1.79, -4.62, 29.52], [-7.96, -6.92, 28.8], [-1.22, -2.13, 28.65], [-4.72, -6.24, 28.49], [-6.25, -4.12, 28.47], [-5.01, -2.25, 28.26], [-3.09, -3.47, 28.11], [-2.8, -5.73, 27.33], [-6.6, -5.96, 27.1], [-1.52, -2.26, 26.38], [-5.99, -3.49, 26.17], [-3.1, -7.59, 26.03], [-4.68, -5.48, 25.95], [-3.39, -3.6, 25.82], [-1.48, -4.83, 25.6], [-7.58, -7.11, 24.87], [-4.98, -7.34, 24.6], [-6.31, -3.67, 23.89], [-4.38, -4.88, 23.66], [-3.11, -3.0, 23.54], [-3.05, -6.84, 23.47], [-1.78, -4.96, 23.33], [-6.25, -6.21, 23.09], [-1.19, -2.52, 22.38], [-5.02, -2.71, 22.21], [-4.71, -4.97, 21.35], [-2.79, -6.24, 21.27], [-1.57, -4.36, 21.0], [-3.12, -2.22, 21.07], [-6.59, -6.29, 20.85], [-4.64, -7.53, 20.61], [-6.04, -3.69, 20.07], [-3.39, -4.02, 19.72], [-7.76, -11.75, 31.15], [-2.64, -0.94, 30.96], [-4.74, -10.88, 31.0], [-6.0, -8.77, 30.98], [-6.5, -0.85, 30.72], [-3.02, -8.21, 30.61], [-2.78, -10.39, 29.89], [-6.58, -10.6, 29.52], [-3.16, -0.94, 28.8], [-6.01, -8.11, 28.65], [-6.31, -0.26, 28.49], [-4.65, -10.1, 28.47], [-3.41, -8.22, 28.26], [-7.88, -9.45, 28.11], [-7.59, -11.71, 27.33], [-1.81, 0.02, 27.1], [-6.31, -8.24, 26.38], [-4.39, -9.47, 26.17], [-4.7, -1.61, 26.03], [-3.08, -11.46, 25.95], [-8.18, -9.58, 25.82], [-6.27, -10.81, 25.6], [-2.78, -1.14, 24.91], [-6.57, -1.39, 24.64], [-4.68, -9.62, 23.89], [-9.14, -10.86, 23.67], [-7.87, -8.97, 23.52], [-4.65, -0.88, 23.52], [-6.55, -10.96, 23.36], [-1.43, -0.23, 23.22], [-5.94, -8.5, 22.36], [-3.38, -8.7, 22.14], [-3.19, -11.0, 21.38], [-4.46, -0.3, 21.32], [-6.41, -10.38, 21.08], [-7.85, -8.15, 21.0], [-1.89, -0.33, 21.07], [-6.3, -1.47, 20.73], [-4.52, -9.74, 20.03], [-8.27, -10.0, 19.85]], "largest_force_eV_per_A": 0.036}, "run_times": ["structure search with the learned potential PET-MAD and D3 (128 atoms): 254 s on 16 vCPUs (AMD EPYC).", "r²SCAN+rVV10 relaxation of a slab in our DFT code, 7 runs (48 to 128 atoms): 68 to 536 s each on 16 vCPUs (AMD EPYC, Intel Xeon).", "r²SCAN+rVV10 single point of a slab in our DFT code, 7 runs (48 to 128 atoms): 69 to 332 s each on 16 vCPUs (AMD EPYC, Intel Xeon)."]}